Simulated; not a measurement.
{"formula": "CaLa5Y6", "space_group": "C2/m", "property": "surface energy and work function", "of": {"face": "(1 0 -1)", "termination": "CaLa5Y6, with CaLa5Y6 at 3.02 Å beneath it as cut"}, "method": {"name": "r²SCAN on a slab", "program": "dft", "known_error": "In our r²SCAN tests on four faces of Fe and Ni, work functions were 0.25 to 1.0 eV too low, and Fe's mean surface energy matched measurement; other magnets' are untested."}, "notes": ["The slab was started in the crystal's magnetic order, and no other was tried at the face.", "The surface stress is rough: in our test on one face of a metal, it went from 0.8 to 1.9 N/m with the mesh and the thickness.", "The cut breaks 8.4 Y–Y (3.67 to 3.73 Å), 7.0 La–Y (3.68 to 3.75 Å), 5.6 La–La (3.67 to 3.72 Å), 2.8 Ca–La (3.71 Å) and 1.4 Ca–Y (3.71 Å) bonds per nm², for the two new faces together.", "The slab is bare and stoichiometric. A learned potential (PET-OMat) chose its cut and starting positions, from which r²SCAN relaxed it. A reconstruction may have been missed, and no other thickness was tried.", "The remaining notes are on the crystal's structure and ground state.", "r²SCAN can give a metal moments that are too large, or that the real one lacks, and can choose the wrong order."], "values": {"surface_energy_J_per_m2": 0.8, "work_function_eV": 3.29, "tensile_surface_stress_averaged_over_directions_N_per_m": 0.5, "outer_atoms_move_out_from_slab_middle_A": {"Y": -0.19, "La": 0.09, "Ca": 0.17}}, "structure": {"cell": {"a": 12.317, "b": 11.11, "c": 6.407, "beta": 100.04}, "sites": [["Ca", "2a", 0, 0, 0], ["La", "2d", 0, 0.5, 0.5], ["La", "4g", 0, 0.3383, 0], ["La", "4h", 0, 0.1676, 0.5], ["Y", "4i", 0.2484, 0, 0.746], ["Y", "8j", 0.2459, 0.3321, 0.7474]], "relaxed_in": "r²SCAN", "starting_structure": "a calculated one from the Alexandria database", "slab": {"atoms": 48, "thickness_A": 12.1, "surface_cell": {"a": 11.11, "b": 12.85, "gamma": 90.0}}}, "ground_state": {"method": "r²SCAN", "program": "dft", "energy_above_hull_meV_per_atom": 44, "magnetic_order": "antiferromagnetic"}, "run_times": {"this_property": ["The learned potential PET-OMat, first guess at the structure, which DFT may not use (12 atoms): 12 s on 4 vCPUs (AMD EPYC).", "The learned potential PET-OMat, screening and relaxations of candidate slabs, 4 runs (at most 96 atoms): from 31 s (1 face) to 3.8 min (16 faces) on 16 vCPUs, summing to 5.6 min.", "r²SCAN relaxation in a fixed cell, 5 runs (spin-polarised, cell with vacuum): from 8.9 min (24 atoms, 30 k-points, 5 steps) to 1.9 h (48 atoms, 12 k-points, 16 steps) on 16 vCPUs, summing to 2.9 h.", "r²SCAN single point, 9 runs (spin-polarised): from 3.1 min (12 atoms, 539 k-points) to 31 min (48 atoms, 25 k-points, cell with vacuum) on 16 vCPUs, summing to 2.4 h.", "r²SCAN single point, with its SCF unconverged, 2 runs (48 atoms, 35 k-points, spin-polarised, cell with vacuum): 2.3 to 3.4 h each on 32 vCPUs (Intel Xeon).", "r²SCAN single point, out of memory (48 atoms, 35 k-points, spin-polarised, cell with vacuum): 5 s on 32 vCPUs (Intel Xeon).", "Together these used 270 vCPU-hours.", "These runs were for 5 cuts of its faces together."]}}